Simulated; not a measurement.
{"formula": "Sc2AuIn", "space_group": "Fm-3m", "property": "relaxed structure and formation energy", "method": {"name": "r²SCAN", "program": "our DFT code", "known_error": "On alloys and other crystals with few anions or none in our tests, it missed measured formation enthalpies by 0.05 eV per atom and volumes by 1.5% on average. Its competing phases and elements may have used any of our builds. Put on one zero, their energies agreed within 0.13 meV per atom in nine of ten, but about one magnetic run in fifty ended in another state."}, "notes": ["A learned potential took the relaxation's first steps, and DFT finished it. No distortion of lower symmetry was looked for, except any that an order of spins or orbitals brings, so the crystal may be unstable against one.", "The values with spin–orbit coupling rest on a further run, with no atom moved. All the others leave it out. In our tests on six compounds, our DFT code and VASP differed by 0.01 eV per atom on average in the coupling's effect on the formation energy.", "The hull is built from a list of measured and predicted phases of these elements, in the same method. Most of those were relaxed by a learned potential and then loosely by DFT, which in a few left the potential's cell as it was.", "In our tests the cohesive energies of 22 transition metals missed by 0.4 eV per atom on average, and a compound carries its elements' errors in proportion.", "The states at the Fermi level are averaged over about 0.1 eV.", "The formation energy is relative to hcp Sc (ferromagnetic in r²SCAN, unlike the real metal; the moments lower that metal by about 40 meV per Sc atom), fcc Au and tetragonal In."], "values": {"formation_energy_eV_per_atom": -0.66, "energy_above_hull_meV_per_atom": 59, "cohesive_energy_eV_per_atom": 4.13, "band_gap_eV": 0.0, "states_at_fermi_level_per_eV_per_atom": 0.56, "unenhanced_sommerfeld_coefficient_mJ_per_K2_per_mol_of_atoms": 1.32, "density_g_per_cm3": 7.97, "volume_Å3_per_atom": 20.91, "magnetic_order": "none", "formation_energy_with_spin_orbit_eV_per_atom": -0.675, "band_gap_with_spin_orbit_eV": 0.0, "states_at_fermi_level_with_spin_orbit_per_eV_per_atom": 0.57, "dimensions_of_bonding": 3, "is_polar": false, "nearest_neighbours_Å": {"Sc–Au": 3.01, "Sc–In": 3.01}, "neighbours": {"Sc": "4 Au at 3.01 Å, 4 In at 3.01 Å and 6 Sc at 3.47 Å", "Au": "8 Sc at 3.01 Å and 6 In at 3.47 Å", "In": "8 Sc at 3.01 Å and 6 Au at 3.47 Å"}, "lowest_mixture_of_other_formulas": [{"formula": "Sc5Au2In4", "space_group": "Pbam", "share_of_atoms": 0.55, "formation_energy_eV_per_atom": -0.695, "structure_is_by_analogy": true}, {"formula": "Sc3Au2In", "space_group": "P-3m1", "share_of_atoms": 0.3, "formation_energy_eV_per_atom": -0.764, "structure_is_by_analogy": true}, {"formula": "Sc2Au", "space_group": "Pnma", "share_of_atoms": 0.15, "formation_energy_eV_per_atom": -0.715, "structure_is_from": "the Materials Project"}], "energy_above_that_mixture_meV_per_atom": 59}, "structure": {"cell": {"a": 6.943}, "sites": [["Sc", "8c", 0.25, 0.25, 0.25], ["Au", "4a", 0, 0, 0], ["In", "4b", 0.5, 0.5, 0.5]], "relaxed_in": "r²SCAN", "before_relaxation": {"source": "a calculated one from the Alexandria database", "space_group": "Fm-3m", "cell": {"a": 6.976}, "sites": [["Sc", "8c", 0.25, 0.25, 0.25], ["Au", "4a", 0, 0, 0], ["In", "4b", 0.5, 0.5, 0.5]]}}, "notes_on_the_results": {"notes": ["Another structure of this formula, one from Alexandria in space group P4/mmm, lies 35 meV per atom below the crystal. That structure has a formation energy of −0.694 eV per atom and 21.0 Å³ per atom, and is listed with 4 atoms in its primitive cell. On its own mesh of k-points, that structure's gap is zero in r²SCAN.", "The relaxed crystal is itself among the listed phases, one built by analogy with a form of Sc₂AgIn.", "No lower state came from starting with parallel or opposed spins."]}, "run_times": {"relaxation_and_ground_state": ["The learned potential PET-MAD, first guess at the structure, which DFT may not use (4 atoms): 13 s on 4 vCPUs (AMD EPYC).", "Our DFT code, r²SCAN single point, 12 runs: from 6 s (4 atoms, 7×7×7 k-mesh, light settings) to 21 s (8 atoms, 256 k-points, spin-polarised, light settings) on 4 vCPUs (Intel Xeon), summing to 2.1 min.", "Our DFT code, r²SCAN relaxation, 2 runs (4 atoms, 4 steps): 7 s (8×8×8 k-mesh) and 15 s (14×14×14 k-mesh) on 4 vCPUs (Intel Xeon).", "Our DFT code, r²SCAN single point with band energies (4 atoms, 8×8×8 k-mesh, bands at 108 k-points): 10 s on 4 vCPUs (Intel Xeon).", "Our DFT code, r²SCAN single point with density of states (4 atoms, 12×12×12 k-mesh): 11 s on 4 vCPUs (Intel Xeon).", "Our DFT code, r²SCAN+SOC single point with density of states (4 atoms, 12×12×12 k-mesh): 16 s on 16 vCPUs (Intel Xeon).", "Together these used 17 vCPU-minutes."]}}